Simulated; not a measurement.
{"formula": "Nd3NS3", "space_group": "Pnma", "property": "effective masses", "method": {"name": "r²SCAN without spin–orbit coupling or phonons, as the bare bands' conductivity masses, averaged over each edge's carriers at 300 K", "program": "Our DFT code and BoltzTraP2 26.3.1", "known_error": "We have no test with 4f electrons in the core, and in our tests against HSE06 with spin–orbit coupling, r²SCAN's mean masses were 8% off for the electrons of 12 semiconductors and 13% off for the holes of nine, which were mostly too light."}, "notes": ["A carrier's mass is the harmonic mean over directions.", "The distance to the next band is the least at one k-point, among the states within 0.1 eV of the edge.", "Real 4f levels, which are left out, can lie within the gap, and then take the place of a band edge.", "The remaining notes are on the crystal's structure and ground state.", "Nd is calculated as trivalent, with its 4f electrons held in the core, so their moment and levels are left out. Its PAW file is pslibrary's, regenerated with an added f projector that was set by agreement with VASP.", "The gap in r²SCAN is typically 20 to 30% too narrow, by our tests."], "values": {"electron_mass_mₑ": 0.56, "electron_masses_by_direction_mₑ": {"along b": 0.32, "along c": 0.82, "along a": 0.94}, "electron_density_of_states_mass_mₑ": 0.61, "effective_density_of_conduction_states_at_300_K_per_cm3": 1.2e+19, "conduction_bottom_at": "Γ", "distance_to_the_next_conduction_band_eV": 0.31, "hole_mass_mₑ": 1.6, "hole_masses_by_direction_mₑ": {"along c": 0.96, "along b": 2.4, "along a": 2.6}, "hole_density_of_states_mass_mₑ": 1.5, "effective_density_of_valence_states_at_300_K_per_cm3": 4.5e+19, "valence_top_at": "Γ", "distance_to_the_next_valence_band_eV": 0.0}, "structure": {"cell": {"a": 12.288, "b": 4.025, "c": 13.175}, "sites": [["Nd", "4c", 0.0432, 0.25, 0.148], ["Nd", "4c", 0.0788, 0.25, 0.6285], ["Nd", "4c", 0.2191, 0.25, 0.8651], ["N", "4c", 0.0434, 0.25, 0.798], ["S", "4c", 0.085, 0.25, 0.3939], ["S", "4c", 0.2719, 0.25, 0.1958], ["S", "4c", 0.3633, 0.25, 0.4946]], "relaxed_in": "r²SCAN", "starting_structure": "a calculated one from the Materials Project"}, "ground_state": {"method": "r²SCAN", "program": "our DFT code", "energy_above_hull_meV_per_atom": 0, "magnetic_order_without_4f_moments": "none"}, "run_times": {"this_property": ["Our DFT code, r²SCAN single point with band energies, 6 runs (28 atoms, 20 k-points): from 12 s (bands at 24 k-points) to 77 s (bands at 207 k-points) on 16 vCPUs, summing to 4.2 min.", "BoltzTraP2, band interpolation and Boltzmann transport (28 atoms, 12 bands, 386 irreducible k-points): 10 s on 4 vCPUs (Intel Xeon).", "Together these used 68 vCPU-minutes."]}}